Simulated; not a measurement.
{"formula": "CaAgSb", "space_group": "P6_3/mmc", "property": "Mössbauer parameters", "of": {"nucleus": "121Sb"}, "method": {"name": "r²SCAN+rVV10", "program": "dft", "known_error": "In our tests its isomer shifts missed 16 measured ones by 0.5 mm/s on average, and its quadrupole couplings missed 83 measured ones of various elements, three of them Sb's, by 10% in the median."}, "notes": ["The parameters are for atoms at rest. Velocities are for the γ ray of 37.13 keV. The coupling is eQVzz, for the ground level's tabulated quadrupole moment Q of −543 mb (Stone, IAEA, INDC(NDS)-0833, 2021).", "The isomer shift is against InSb, from the density at the nucleus by a straight line that is fitted to the measured shifts of 16 sites. In our tests that line put InSb itself at +0.47 mm/s, and not at zero. How well it ranks similar crystals hasn't been tested.", "Spin–orbit coupling is left out, which can move the gradients at and beside Sb. In our tests it moved some heavy elements' by next to nothing, and Bi's in Bi₂Se₃ by over half."], "caution": "The crystal's structure or ground state is in some doubt; see the notes after the results.", "structure": {"cell": {"a": 4.695, "c": 7.935}, "sites": [["Ca", "2a", 0, 0, 0], ["Ag", "2c", "1/3", "2/3", 0.25], ["Sb", "2d", "1/3", "2/3", 0.75]], "relaxed_in": "r²SCAN+rVV10", "starting_structure": "a calculated one from the Open Quantum Materials Database"}, "values": {"sites": {"Sb": {"isomer_shift_mm_per_s": 1.81, "quadrupole_coupling_mm_per_s": 5.45, "Vzz_1e21_V_per_m2": -12.4, "asymmetry": 0, "Vzz_axis": "along c"}}}, "ground_state": {"method": "r²SCAN+rVV10", "program": "dft", "energy_above_hull_meV_per_atom": 26, "magnetic_order": "none"}, "notes_on_the_results": {"notes": ["By Löwdin's projections, Sb's valence shell holds 1.60 s and 4.27 p electrons, of which the p orbital along the axis of Vzz holds 1.52 electrons, and the two across it 1.37 each on average. These counts move charge from anions to cations, so they compare only between sites with like neighbours, and to about 0.03 electron. In our tests an imbalance of under 0.2 electron followed the gradient poorly. In a few test crystals an s electron was worth about −19 mm/s of shift, and a p electron +1.", "The remaining notes are on the crystal's structure and ground state.", "The crystal lies 26 meV per atom above another structure of this formula, one built by analogy with a form of CaAgAs, in space group P-62m.", "Another structure of this formula, a measured one (COD 1509165) in space group Pnma, lies 18 meV per atom below the crystal.", "The ground state's bands, in r²SCAN+rVV10, touch or overlap only slightly, and that functional can close a real gap."]}, "run_times": {"this_property": ["r²SCAN+rVV10 single point with electric field gradients (6 atoms, 3,300 k-points): 12 s on 16 vCPUs (Intel Xeon).", "r²SCAN+rVV10 single point with electric field gradients (6 atoms, 1,568 k-points): 34 s on 4 vCPUs (Intel Xeon).", "r²SCAN+rVV10 single point (6 atoms, 847 k-points): 35 s on 4 vCPUs (Intel Xeon).", "Together these used 7.8 vCPU-minutes."]}}